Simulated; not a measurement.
{"formula": "LaNiC2", "space_group": "Amm2", "property": "relaxed structure and ground state", "method": {"name": "r²SCAN+D3", "program": "dft", "in_general": "The crystal is relaxed with density functional theory in a plane-wave PAW code, using r²SCAN+D3, with spin. That is r²SCAN, a meta-GGA functional, with the D3(BJ) correction for dispersion forces. DFT starts from a learned potential's guess (PET-MAD or PET-OMat) where that lies near the starting structure, and from the starting structure too where the guess goes far. A few collinear magnetic orders are tried wherever a moment survives, and the relaxation keeps the starting symmetry unless such an order lowers it. All this is at 0 K, for perfectly ordered crystals, without zero-point energy, spin–orbit coupling or a Hubbard U. D3 adds an attraction between pairs of atoms, whose strength goes by their elements and their numbers of neighbours. It is used with Becke–Johnson damping and without its three-body term. D4 has one, but its pair terms differ too, since they depend on charges and have other fitted numbers. In the binding between layers, chains or molecules, that difference outweighed the triples in about half of 38 crystals that we compared. For some elements the pairs' strength can change abruptly with the number of neighbours, which put steps of up to 75 meV per atom in the energies of their measured crystals as we scaled the cells. Such steps turned up with Cr, Mn, Fe, Co, Ni, Ge, Mo, Tc, Ru, Pd, In, Sn, W, Re, Tl and Pb, though seldom with some of them."}, "notes": ["The dispersion term of r²SCAN+D3 can change abruptly with an atom's number of neighbours. As we scaled measured crystals' cells, this put steps of up to 15 meV per atom in the energies of some with Ni. We didn't check this crystal or its elements' references for such a step. One could make its cell and energy wrong."], "values": {"volume_Å3_per_atom": 13.73, "density_g_per_cm3": 6.7, "formation_energy_eV_per_atom": -0.345, "band_gap_eV": 0.0, "magnetic_order": "none"}, "structure": {"cell": {"a": 3.987, "b": 4.523, "c": 6.093}, "sites": [["La", "2a", 0, 0, 0], ["Ni", "2b", 0.5, 0, 0.3893], ["C", "4e", 0.5, 0.1499, 0.6986]], "relaxed_in": "r²SCAN+D3", "starting_structure": "a calculated one from the Materials Project", "before_relaxation": {"space_group": "Amm2", "cell": {"a": 3.997, "b": 4.539, "c": 6.119}, "sites": [["La", "2a", 0, 0, 0], ["Ni", "2b", 0.5, 0, 0.389], ["C", "4e", 0.5, 0.1496, 0.6991]]}}, "notes_on_the_results": {"notes": ["Relaxed LaNiC₂: space group Amm2, 4 atoms in the primitive cell, 13.73 Å³ per atom, 6.70 g/cm³", "Neighbours: La has 8 C (4 at 2.79 and 4 at 2.82 Å), 6 Ni (4 at 3.09 and 2 at 3.10 Å) and 4 La at 3.79 Å. Ni has 4 C (2 at 1.96 and 2 at 2.00 Å) and 6 La (4 at 3.09 and 2 at 3.10 Å). C has 1 C at 1.36 Å, 2 Ni at 1.96 and 2.00 Å and 4 La (2 at 2.79 and 2 at 2.82 Å). The shortest Ni–Ni distance is 3.79 Å.", "Formation energy: −0.345 eV per atom, from double hcp La (space group P6_3/mmc), ferromagnetic fcc Ni (space group Fm-3m) and graphite (space group P6_3/mmc).", "Magnetism: no moments. No lower state came from starting with parallel or opposed spins. The first, coarse run had moments, which died in the relaxation.", "Band gap (r²SCAN+D3): none, so it is a metal. The density of states at the Fermi level, averaged over about 0.1 eV, is 0.50 per eV per atom."]}, "run_times": {"this_calculation": ["r²SCAN+D3 single point, 9 runs: from 4 s (4 atoms, 576 k-points, light settings) to 13 s (8 atoms, 288 k-points, spin-polarised, light settings) on 4 vCPUs (AMD EPYC), summing to 79 s.", "r²SCAN+D3 relaxation, 2 runs (4 atoms, 5 steps): 14 s (640 k-points, spin-polarised) and 16 s (4,032 k-points) on 16 vCPUs.", "r²SCAN+D3 single point with band energies (4 atoms, 810 k-points, bands at 620 k-points): 11 s on 4 vCPUs (AMD EPYC).", "s-dftd3, D3 dispersion energies at several volumes (4 atoms): 2 s on 4 vCPUs (AMD EPYC).", "Together these used 14 vCPU-minutes."]}}